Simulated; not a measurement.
{"formula": "ZrZnIn", "space_group": "Cmmm", "property": "optical response and colour of a metal", "method": {"name": "r²SCAN", "program": "dft", "known_error": "In our tests on 21 metals, its reflectance near 633 nm missed the measured one by 4 percentage points in the median, but by 19 to 28 in copper, TiN and AuAl₂, and in an earlier test by 38 in VN."}, "notes": ["The spectrum is that of independent particles, without local fields or spin–orbit coupling. The free electrons' damping isn't calculated, but taken as 0.1 eV. The transitions between bands are smeared by 0.1 eV, and their lifetimes, which would smooth peaks and dips, are left out.", "A reflectance is a flat surface's at normal incidence, and the colour is that of its mirror reflection in daylight. They and ε are means over polarisations. The film is free-standing and has that mean ε, and the sunlight is AM1.5G. The sphere is far smaller than the wavelength, and a value for a range is a mean over photon energy. The dip is the lowest clear local minimum from 390 to 750 nm, and its place is only rough.", "The lowest plasmon is taken as the first energy at which ε₁ rises through zero with an ε₂ under 2, or under 5 if that zero is sharp. The strongest peak of energy loss can lie far higher. Over 8 eV ε₁ often grazes zero, so the plasmon can be many eV wide, and another zero could have counted. Its energy hasn't been tested against measurement."], "values": {"unscreened_plasma_energy_of_free_electrons_eV": 3.63, "least_unscreened_plasma_energy_over_polarisations_eV": 2.95, "polarisation_of_plasmon_and_onset": "along a", "lowest_plasmon_eV": 13.88, "interband_onset_eV": null, "reflectance_percent": {"450 nm": 46, "550 nm": 46, "633 nm": 45, "650 nm": 46}, "permittivity_at_633_nm": {"ε1": 3.8, "ε2": 15}, "dip_in_reflectance": {"wavelength_nm": 610, "reflectance_percent": 44}, "interband_ε2": {"0.5 eV": 45, "0.75 eV": 42, "1 eV": 30, "1.25 eV": 26, "1.5 eV": 22, "2 eV": 14, "3 eV": 15, "5 eV": 11}, "colour_CIELAB": {"L*": 73, "a*": -2, "b*": 0, "C*": 2}, "sunlight_absorbed_by_an_opaque_piece_percent": 47, "daylight_through_a_10_nm_film_percent": 28, "width_of_hyperbolic_range_eV": 0.0, "absorption_of_a_small_sphere_in_water_um2_per_um3": {"400 to 700 nm": 14, "700 to 1350 nm": 6.2}, "mean_interband_ε2_from_800_to_2500_nm": 33}, "structure": {"cell": {"a": 4.213, "b": 12.96, "c": 4.303}, "sites": [["Zr", "4i", 0, 0.3465, 0], ["Zn", "2a", 0, 0, 0], ["Zn", "2c", 0.5, 0, 0.5], ["In", "4j", 0, 0.1635, 0.5]], "relaxed_in": "r²SCAN", "starting_structure": "a calculated one from the Open Quantum Materials Database"}, "ground_state": {"method": "r²SCAN", "program": "dft", "energy_above_hull_meV_per_atom": 28, "magnetic_order": "none"}, "notes_on_the_results": {"notes": ["The free electrons' plasma energy is 3.63 eV (4.4 along a, 3.4 along b and 2.9 along c). The plasmon is given for light polarised along a, where the crystal conducts best. That polarisation's ε₁ first rises through zero at 1.78 eV, but with an ε₂ of 15 that is too damped to count as a plasmon. The lowest zero that is sharp, or has little loss, is the plasmon at 13.88 eV.", "For light polarised along a, the ε₂ of the transitions between bands is already over 1 at 0.3 eV, the lowest energy that is looked at, so no onset is given. A clear window, in which it stays under 1 just above the plasmon, is looked for only where the plasmon lies under 5 eV.", "At 633 nm, depending on the polarisation, it reflects 44% along a, 46% along b and 45% along c, a contrast of 2 points.", "The absorption of a small sphere of it in water has no strong, clear peak between 0.5 and 5 eV, but rises to 48 μm² per μm³ by 5 eV. The sphere's plasmon needs ε₁ near −3.5 and a small ε₂.", "From 0.45 eV to 1.78 eV, ε₁ is negative for one polarisation and positive for another, and that is the widest of several such stretches. But to count as hyperbolic it has to be larger in size than ε₂ in both, and no such range is 0.05 eV wide. Within that stretch it comes nearest at 1.06 eV, where ε is −5.4 + 27i along a, −6.9 + 29i along b and 7.0 + 30i along c."]}, "run_times": {"this_property": ["r²SCAN single point with independent-particle optics (6 atoms, 480 k-points, 240-point k-mesh for the optics, 83 bands, k·p interpolation between the k-points): 53 s on 4 vCPUs (AMD EPYC)."]}}